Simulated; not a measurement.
{"formula": "La2NiAg3", "space_group": "Pmm2", "property": "electric field gradients and quadrupole couplings", "method": {"name": "r²SCAN", "program": "our DFT code", "known_error": "In our tests on 74 crystals, 83 quadrupole couplings of various elements lay typically 10% from the measured ones, and within 25% four times in five, though small ones can be far off."}, "notes": ["The gradients are for atoms at rest. Vzz is the tensor's principal value of largest size. A coupling is the size of eQVzz/h, for the isotope's tabulated quadrupole moment Q (Stone, IAEA, INDC(NDS)-0833, 2021). A site's number counts its element's sites in the structure's order.", "The gradient at Ni is less sure than the known error says. In our repeats of gradients over 0.3 × 10²¹ V/m² that passed our other checks, our DFT code's and VASP's sizes differed by over a quarter at 17 of 48 sites of Ni and 12 of 44 of Ir, against 4% of all others."], "caution": "Some of these results are doubtful; see the notes after them.", "structure": {"cell": {"a": 3.814, "b": 4.745, "c": 7.82}, "sites": [["La", "1a", 0, 0, 0], ["La", "1b", 0, 0.5, 0.4546], ["Ni", "1c", 0.5, 0, 0.2849], ["Ag", "1c", 0.5, 0, 0.6211], ["Ag", "1d", 0.5, 0.5, 0.1457], ["Ag", "1d", 0.5, 0.5, 0.7987]], "relaxed_in": "r²SCAN", "starting_structure": "a calculated one from the Alexandria database"}, "values": {"sites": {"La1": {"Vzz_1e21_V_per_m2": 2.88, "asymmetry": 0.59, "Vzz_axis": "along a", "isotope": "139La", "quadrupole_coupling_size_MHz": 14.4, "highest_NQR_line_MHz": 2.96}, "La2": {"Vzz_1e21_V_per_m2": 2.52, "asymmetry": 0.27, "Vzz_axis": "along a", "isotope": "139La", "quadrupole_coupling_size_MHz": 12.6, "highest_NQR_line_MHz": 2.67}, "Ni": {"Vzz_1e21_V_per_m2": -5.54, "asymmetry": 0.78, "isotope": "61Ni", "quadrupole_coupling_size_MHz": 21.7, "highest_NQR_line_MHz": 11.9}, "Ag1": {"Vzz_1e21_V_per_m2": 9.18, "asymmetry": 0.03}, "Ag2": {"Vzz_1e21_V_per_m2": 12.8, "asymmetry": 0.95}, "Ag3": {"Vzz_1e21_V_per_m2": 8.27, "asymmetry": 0.28}}}, "ground_state": {"method": "r²SCAN", "program": "our DFT code", "energy_above_hull_meV_per_atom": 58, "magnetic_order": "none"}, "notes_on_the_results": {"notes": ["At Ni, Ag1, Ag2 and Ag3, a coarser mesh of k-points may change the gradient by up to a quarter, or by 0.04 × 10²¹ V/m² where it is small.", "Where the asymmetry is near 1, Vzz's sign and axis say little."]}, "run_times": {"this_property": ["Our DFT code, r²SCAN single point with electric field gradients (6 atoms, 2,816 k-points): 39 s on 16 vCPUs (AMD EPYC).", "Our DFT code, r²SCAN single point with electric field gradients (6 atoms, 1,296 k-points): 75 s on 4 vCPUs (AMD EPYC).", "Together these used 15 vCPU-minutes."]}}